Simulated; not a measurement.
{"formula": "Y6Cu11O24", "space_group": "P-1", "property": "band gap and magnetic moments under pressure", "method": {"name": "r²SCAN, from cells of slightly less and more volume with the shape and atoms relaxed, at 0 K", "program": "dft", "known_error": "In our tests of r²SCAN on nine mostly stiff crystals without moments, the gap's dE/d ln V was on average 1.0 eV from the measured one and its dE/dP 7 meV per GPa, though a soft crystal's error per GPa can be many times that, and those tests say nothing of a magnet's slopes."}, "notes": ["The remaining notes are on the crystal's structure and ground state.", "r²SCAN can choose the wrong magnetic order, or give one to a crystal that really has none."], "caution": "Some of these results are doubtful; see the notes after them.", "structure": {"cell": {"a": 6.263, "b": 8.087, "c": 9.902, "alpha": 113.96, "beta": 97.44, "gamma": 91.1}, "sites": [["Y", "2i", 0.0737, 0.7114, 0.1769], ["Y", "2i", 0.247, 0.6301, 0.5007], ["Y", "2i", 0.4247, 0.0381, 0.829], ["Cu", "1a", 0, 0, 0], ["Cu", "1e", 0.5, 0.5, 0], ["Cu", "1f", 0.5, 0, 0.5], ["Cu", "2i", 0.1585, 0.1629, 0.3397], ["Cu", "2i", 0.1614, 0.6704, 0.8383], ["Cu", "2i", 0.3299, 0.3359, 0.6657], ["Cu", "2i", 0.337, 0.3364, 0.1652], ["O", "2i", 0.0122, 0.3566, 0.3399], ["O", "2i", 0.0339, 0.003, 0.8174], ["O", "2i", 0.0409, 0.2931, 0.6188], ["O", "2i", 0.0642, 0.3844, 0.082], ["O", "2i", 0.2921, 0.0811, 0.0565], ["O", "2i", 0.3004, 0.9305, 0.5869], ["O", "2i", 0.3039, 0.32, 0.8421], ["O", "2i", 0.3113, 0.9662, 0.328], ["O", "2i", 0.3329, 0.7005, 0.0141], ["O", "2i", 0.3601, 0.3382, 0.4847], ["O", "2i", 0.3755, 0.5925, 0.2785], ["O", "2i", 0.3904, 0.7169, 0.7565]], "relaxed_in": "r²SCAN", "starting_structure": "a calculated one from the Materials Project"}, "values": {"gap_slope_with_pressure_meV_per_GPa": -5.2, "gap_slope_with_log_volume_eV": 0.79, "least_direct_gap_slope_with_log_volume_eV": null, "log_moment_slope_with_log_volume": 0.12, "hydrostatic_bulk_modulus_GPa": 151}, "ground_state": {"method": "r²SCAN", "program": "dft", "energy_above_hull_meV_per_atom": 28, "band_gap_eV": 0.08, "magnetic_order": "ferromagnetic", "kind_of_order_is_decided_in_this_method": false}, "notes_on_the_results": {"notes": ["With 1% less and more volume (steps of 0.01 in ln V), and the shape and atoms relaxed, in the same magnetic order, the pressure changes by +1.55 and −1.48 GPa, which is a bulk modulus of 151 GPa. Each 1% of volume changes a by 0.29%, b by 0.42% and c by 0.31%, and the angles too.", "The r²SCAN gap changes by −8 meV when squeezed and by +8 meV when stretched, so dE/d ln V is 0.79 eV and dE/dP is −5.2 meV per GPa.", "The least direct gap is given no slope, since the cell folds the bands of a smaller one.", "The integral of the spin density's size, which is 0.08 μB per atom, changes by −0.12% when squeezed and by +0.12% when stretched, so d ln m/d ln V is 0.12. The net moment doesn't change.", "A slope of under 1 eV in the volume is within the method's error, so even its sign is unsure.", "The remaining notes are on the crystal's structure and ground state.", "The magnetic order is undecided, since the lowest states are too close to rank with confidence.", "The gap depends on the order: in r²SCAN and on the same k-points, another state, with opposed spins and no net moment, has a gap of 0.24 eV.", "Without a U, the gap in r²SCAN of a compound with moments on an open d shell can be several times too narrow."]}, "run_times": {"this_property": ["r²SCAN relaxation in a fixed cell, 11 runs (41 atoms, 210 k-points, spin-polarised): from 3.0 min (3 steps) to 14 min (5 steps) on 16 vCPUs, summing to 1.8 h.", "r²SCAN single point with band energies, 6 runs (41 atoms, 210 k-points, spin-polarised): from 2.4 min (bands at 151 k-points) to 6.3 min (bands at 152 k-points) on 16 vCPUs, summing to 27 min.", "Together these used 35 vCPU-hours."]}}